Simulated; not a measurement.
{"film": "amorphous In–Ga–Zn oxide (In:Ga:Zn = 1:3:6)", "defect": "one added H", "method": "Plane-wave PAW DFT in VASP 6.6.1, with the potentials In_d, Ga_d_GW, Zn, O and H, at 450 eV, in a periodic amorphous cell of about 72 metal atoms, made self-consistent at the one k-point (¼, ¼, ¼). Each run begins with a rough one in PBEsol, which in a charged cell gives a BRMIX warning, as it starts from neutral atoms. Every run is a single point at a structure that r²SCAN relaxed in our DFT code, in a cell that a learned potential had quenched. A defect's structure is a minimum from a search about one site. It needn't be the lowest there, nor its charge the stable one. The cell has one defect for about 100 O, and a uniform background cancels any charge. Its O are matched to the perfect film's by the least movement, which also names any vacant site, and a distance from the defect is from the nearest of that site and its H. r²SCAN and LAK are meta-GGAs, and HSE06 is a screened hybrid. A quadrupole coupling, as NMR sees it, is C_Q = eQV_zz/h, where V_zz is the largest principal value in size of the electric field gradient at the nucleus, with the atoms at rest and no spin. η is that tensor's asymmetry, from 0 to 1, and near 1 the sign of C_Q means little. Q is 2.85783 for ²H, −25.58 for ¹⁷O, 772 for ¹¹⁵In, 107 for ⁷¹Ga and 122 for ⁶⁷Zn, in mb (Pyykkö, Mol. Phys. 116, 1328, 2018), the last good to 8%. The cores are frozen, so their polarisation is left out. The atoms described are any H, any hydroxyl's O, the nearest metal to any H on metal and, where electrons are trapped, the nearby metal or pair of metals whose spheres gain most s electrons in r²SCAN. Beside an H, those must also match the metals that hold the electrons in our DFT code. If that leaves no O or no metal, the most changed one is added, which is that within 4 Å whose 1s level the defect moves most, up or down. In, Ga and Zn count as bonded to O within 2.65, 2.35 and 2.5 Å, and to H within 2.45, 2.2 and 2.25, and H to O within 1.3.", "film's_making": "The film is modelled by 8 cubic, periodic and stoichiometric cells of 154 atoms, with no surface and no hydrogen of their own. A learned potential cooled each from a melt, at 10 K/ps from 1,900 to 700 K, at no pressure. r²SCAN relaxed the cells to zero pressure, though a cube keeps a shear stress of about 1 GPa, and aged them: it put a vacancy (neutral, and +2) or a proton at each O, or a hydride beside each metal atom, relaxed, undid that and relaxed again, and kept any form that was over 0.04 eV lower with no O–O or metal–metal bond. A wider search can still find lower ones. A sputtered or ALD film isn't made so, and its structure may differ.", "known_errors": "Against PySCF's r²SCAN with all electrons in 11 small molecules, the gradients at In, Ga and Zn were on average 10 to 12% too small with the usual potentials, and 2 to 4% with semicore ones, which free the next s and p shells. With either they were about 4% too small at O, and 3% too large at H. In four cells of amorphous InGaZnO₄, semicore potentials raised In's by 10%, Ga's by 9% and Zn's by 4%. No value here is corrected for that. In five defects' cells with the usual potentials, a cutoff of 600 eV or four k-points moved an element's in r²SCAN by under 1% on average. No larger cell was tried, and no second code has repeated a film.", "lab_check": "Against seven measured couplings of Zn, Ga and O in crystalline oxides and hydroxides, r²SCAN's median miss was 20%, which misses our bar of 15%, LAK's 20% and HSE06's 18%. r²SCAN's were 20 to 26% too small at three Ga, 43% at the one Zn, and up to 17% too large at three O. With semicore potentials, which we tried afterwards, its median miss was 18%. We found none at In or H, or in a film.", "series": "Quadrupole couplings: added H atoms in amorphous In–Ga–Zn oxide (In:Ga:Zn = 1:3:6)", "cell": {"name": "cell 3, site 120", "atoms_with_no_defect": "In7 Ga21 Zn42 O84", "side_Å": 12.53, "film's_density_g/cm³": 5.44}, "charge": "−1", "hydrogen_is": "H on metal", "atoms_within_4_Å_of_the_defect_or_described_below,_by_their_numbers_in_this_cell,_xyz_in_Å": "H 154: 0.00 0.00 0.00; Ga 8: -0.94 0.57 1.10; Zn 45: 1.29 1.45 -0.76; O 115: -0.03 1.24 -2.06; O 73: 2.46 0.63 0.69; O 125: 0.18 0.28 2.63; In 5: -0.84 -0.60 -2.51; O 120: -2.55 -0.35 1.12; O 118: -1.74 2.25 0.91; O 94: -0.44 -2.45 -1.67; Zn 37: 2.96 -1.22 -0.04; O 144: 2.36 -1.09 -1.87; Ga 13: 2.04 0.60 2.49; O 131: 0.90 3.18 0.11; O 70: -2.86 -0.30 -2.04; Zn 35: 0.50 -3.18 1.67; Zn 46: -0.96 3.57 -0.33; Zn 69: -1.60 -3.33 -0.43; O 99: -1.40 -3.17 1.47; O 124: 2.32 -2.83 0.96; Zn 60: -3.60 -1.08 -0.51; O 129: 3.04 1.80 -1.72; Zn 32: -2.52 -1.92 2.38", "about_this_form": ["This form came from a search for H on metal, which usually isn't the lowest at this charge: in r²SCAN a hydroxyl beside a metal–metal bond is often lower.", "The film doesn't go back once this defect is undone, so its changes include a lasting rearrangement."], "nuclei": [{"nucleus": "²H of atom 154", "is": "an H on metal", "neighbours_(and_how_many_O_each_metal_has)": "Ga at 1.56 Å (3 O), Zn at 2.08 Å (4 O); nearest O at 2.40 and 2.63 Å", "C_Q_MHz": {"r²SCAN": 0.075, "LAK": 0.078, "HSE06": 0.075}, "η": {"r²SCAN": 0.12, "LAK": 0.12, "HSE06": 0.14}}, {"nucleus": "¹⁷O of atom 115", "is": "the most changed O within 4 Å", "neighbours_(and_how_many_O_each_metal_has)": "Zn at 1.87 Å (4 O), In at 2.05 Å (5 O), In at 2.07 Å (6 O)", "from_the_defect_Å": 2.4, "in_the_perfect_film": "Ga at 1.85 Å (4 O), Zn at 1.88 Å (4 O), In at 2.12 Å (5 O)", "moved_from_there_Å": 1.58, "in_the_perfect_film_in_r²SCAN": {"C_Q_MHz": 5.68, "η": 0.6}, "C_Q_MHz": {"r²SCAN": 4.66, "LAK": 4.18, "HSE06": 4.94}, "η": {"r²SCAN": 0.24, "LAK": 0.27, "HSE06": 0.26}}, {"nucleus": "⁷¹Ga of atom 8", "is": "the nearest metal to an H on metal", "neighbours": "O at 1.85, 1.88 and 1.92 Å; H at 1.56 Å; nearest metal Zn at 2.88 Å", "from_the_defect_Å": 1.56, "in_the_perfect_film": "O at 1.84, 1.85, 1.87 and 1.91 Å; nearest metal Zn at 2.86 Å", "moved_from_there_Å": 0.17, "in_the_perfect_film_in_r²SCAN": {"C_Q_MHz": -4.9, "η": 0.25}, "C_Q_MHz": {"r²SCAN": -23.1, "LAK": -23.0, "HSE06": -23.8}, "η": {"r²SCAN": 0.26, "LAK": 0.26, "HSE06": 0.25}}], "other_atoms_within_4_Å": {"columns": "the atom (and its neighbours), its distance from the defect in Å, C_Q in MHz in the perfect film in r²SCAN, the same here in r²SCAN, LAK and HSE06, and η here in r²SCAN", "rows": ["Zn 45 (4 O and 1 H, was 4 O) 2.08 -22.4 -23.2 -23.6 -24.0 0.58", "O 73 (GaZn3) 2.63 2.71 2.51 2.40 2.59 0.95", "O 125 (Ga3) 2.65 5.56 5.16 4.76 5.40 0.50", "In 5 (5 O) 2.71 -164 -246 -243 -263 0.89", "O 120 (GaZn3) 2.80 -1.97 2.51 2.37 2.63 0.76", "O 118 (InGaZn2) 2.99 -3.48 -3.48 -3.26 -3.68 0.78", "O 94 (InZn2) 3.00 4.57 5.28 4.89 5.52 0.34", "Zn 37 (4 O) 3.20 19.3 -19.9 -20.1 -20.8 0.93", "O 144 (GaZn2) 3.20 4.20 4.69 4.31 4.85 0.31", "Ga 13 (4 O) 3.27 -18.3 -17.2 -17.4 -18.2 0.57", "O 131 (GaZn2) 3.31 4.12 3.92 3.61 4.10 0.89", "O 70 (In2Zn) 3.52 5.98 5.14 4.58 5.47 0.50", "Zn 35 (4 O) 3.62 33.2 32.9 33.5 33.4 0.84", "Zn 46 (4 O) 3.71 -22.2 -23.8 -23.9 -24.9 0.78", "Zn 69 (4 O) 3.72 33.1 42.6 43.4 43.0 0.24", "O 99 (Zn3) 3.76 2.93 3.05 2.88 3.15 0.73", "O 124 (GaZn3) 3.78 3.50 3.51 3.37 3.62 0.29", "Zn 60 (4 O) 3.79 22.0 23.3 23.7 24.0 0.73", "O 129 (GaZn3) 3.93 -2.24 -2.93 -2.86 -3.02 0.77", "Zn 32 (4 O) 3.97 -13.1 -14.9 -15.2 -15.7 0.86"]}, "run_times": ["r²SCAN ground state, with core levels and field gradients, in VASP, 2 runs (154 to 155 atoms): 355 to 395 s each on 16 vCPUs (AMD EPYC, Intel Xeon).", "LAK ground state, with core levels and field gradients, in VASP (155 atoms): 613 s on 16 vCPUs (Intel Xeon).", "HSE06 ground state, with core levels and field gradients, in VASP (155 atoms): 2,128 s on 16 vCPUs (AMD EPYC)."]}